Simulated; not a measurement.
{"formula": "CaCd3Br8", "space_group": "R-3m", "property": "Bader charges", "method": {"name": "r²SCAN+rVV10, with Bader's analysis of the density", "program": "our DFT code", "known_error": "In our tests on over 100 crystals, our DFT code's and VASP's mean charges of an element differed by 0.01 e in the median, and by about 0.3 e at most, in perchlorates, where our DFT code's match a calculation with all the electrons."}, "notes": ["Sites are numbered by element in the order of the structure's list, and are given only where an element's atoms differ by 0.05 e or more.", "A Bader charge is not an oxidation state: in a salt it's usually smaller, and in an alloy it also counts how the atoms share the space.", "Our own script averages the atoms' charges, and gives any maximum of the density on a bond between two like atoms of a non-metal or metalloid to those atoms.", "The remaining notes are on the crystal's structure and ground state.", "The gap of a halide in r²SCAN+rVV10 is typically 25 to 35% too narrow, by our tests."], "structure": {"cell": {"a": 8.065, "c": 18.927}, "sites": [["Ca", "3a", 0, 0, 0], ["Cd", "9e", 0.5, 0, 0], ["Br", "6c", 0, 0, 0.2512], ["Br", "18h", 0.1617, 0.8383, 0.5832]], "relaxed_in": "r²SCAN+rVV10", "starting_structure": "a calculated one from the Alexandria database"}, "values": {"mean_charges_e": {"Ca": 1.55, "Cd": 1.08, "Br": -0.6}, "charges_of_unlike_sites_e": {"Br1": -0.55, "Br2": -0.62}, "mean_basin_volumes_Å3": {"Ca": 13.4, "Cd": 17.0, "Br": 36.1}}, "ground_state": {"method": "r²SCAN+rVV10", "program": "our DFT code", "energy_above_hull_meV_per_atom": 9, "magnetic_order": "none"}, "run_times": {"this_property": ["Our DFT code, r²SCAN+rVV10 single point with Bader charges (12 atoms, 5×5×5 k-mesh): 27 s on 4 vCPUs (Intel Xeon)."]}}